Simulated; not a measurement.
{"formula": "BaAgIn2Sn", "space_group": "I4mm", "property": "electric field gradients and quadrupole couplings", "method": {"name": "r²SCAN", "program": "dft", "known_error": "In our tests on 74 crystals, 83 quadrupole couplings of various elements lay typically 10% from the measured ones, and within 25% four times in five, though small ones can be far off."}, "notes": ["The gradients are for atoms at rest. Vzz is the tensor's principal value of largest size. A coupling is the size of eQVzz/h, for the isotope's tabulated quadrupole moment Q (Stone, IAEA, INDC(NDS)-0833, 2021).", "Spin–orbit coupling is left out, which can move the gradients at and beside In and Sn. In our tests it moved some heavy elements' by next to nothing, and Bi's in Bi₂Se₃ by over half."], "caution": "Some of these results are doubtful; see the notes after them.", "values": {"sites": {"Ba": {"Vzz_1e21_V_per_m2": 4.71, "asymmetry": 0.0, "isotope": "137Ba", "quadrupole_coupling_size_MHz": 26.9, "highest_NQR_line_MHz": 13.4}, "Ag": {"Vzz_1e21_V_per_m2": -3.85, "asymmetry": 0.0}, "In": {"Vzz_1e21_V_per_m2": -8.81, "asymmetry": 0.61, "Vzz_axis": "along c", "isotope": "115In", "quadrupole_coupling_size_MHz": 165, "highest_NQR_line_MHz": 26.6}, "Sn": {"Vzz_1e21_V_per_m2": -3.75, "asymmetry": 0.0}}}, "structure": {"cell": {"a": 4.792, "c": 12.408}, "sites": [["Ba", "2a", 0, 0, 0], ["Ag", "2a", 0, 0, 0.3849], ["In", "4b", 0, 0.5, 0.2609], ["Sn", "2a", 0, 0, 0.6095]], "relaxed_in": "r²SCAN", "starting_structure": "a calculated one from the Open Quantum Materials Database"}, "ground_state": {"method": "r²SCAN", "program": "dft", "energy_above_hull_meV_per_atom": 0, "magnetic_order": "none"}, "notes_on_the_results": {"notes": ["By Löwdin's projections, In's p orbital along the axis of Vzz holds 0.78 electrons, and the two across it 0.63 each on average. These counts move charge from anions to cations, so they compare only between sites with like neighbours, and to about 0.03 electron. In our tests an imbalance of under 0.2 electron followed the gradient poorly.", "At Ba, Ag and Sn, a coarser mesh of k-points may change the gradient by up to a quarter, or by 0.04 × 10²¹ V/m² where it is small."]}, "run_times": {"this_property": ["r²SCAN single point with electric field gradients (5 atoms, 3,087 k-points): 19 s on 16 vCPUs (Intel Xeon).", "r²SCAN single point with electric field gradients (5 atoms, 1,600 k-points): 27 s on 4 vCPUs (AMD EPYC).", "r²SCAN single point (5 atoms, 800 k-points): 29 s on 4 vCPUs (AMD EPYC).", "Together these used 8.8 vCPU-minutes."]}}